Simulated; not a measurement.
{"formula": "Sc4Ir2PdZn", "space_group": "R-3m", "property": "plasma frequency and Fermi velocity", "method": {"name": "r²SCAN", "program": "The DFT code and BoltzTraP2 26.3.1", "known_error": "In our tests on 28 metals, its plasma frequencies missed the measured ones by 13% in the median and were mostly too high, most of all in the magnets Fe and FeSn, at 1.7 and 2.6 times the measured."}, "notes": ["BoltzTraP2 interpolated the bands from 1030 irreducible k-points. The sums over the Fermi surface are at 300 K, without spin–orbit coupling. The plasma frequency is Drude's, unscreened. All electrons are taken to have one mean free path λ, which isn't calculated. Correlations that make electrons heavier are left out."], "values": {"plasma_frequency_eV": 4.44, "rms_fermi_velocity_1e5_m_per_s": 4.78, "resistivity_times_mean_free_path_1e-16_ohm_m2": 12.5, "lowest_plasma_frequency_eV": 4.13, "highest_plasma_frequency_eV": 4.59, "resistivity_times_mean_free_path_along_best_axis_1e-16_ohm_m2": 12.0, "resistivity_times_mean_free_path_along_worst_axis_1e-16_ohm_m2": 13.8}, "structure": {"cell": {"a": 4.6, "c": 22.577}, "sites": [["Sc", "6c", 0, 0, 0.1243], ["Sc", "6c", 0, 0, 0.3743], ["Ir", "6c", 0, 0, 0.2488], ["Pd", "3a", 0, 0, 0], ["Zn", "3b", 0, 0, 0.5]], "relaxed_in": "r²SCAN", "starting_structure": "a calculated one from the Alexandria database"}, "ground_state": {"method": "r²SCAN", "program": "dft", "energy_above_hull_meV_per_atom": 4, "magnetic_order": "none"}, "notes_on_the_results": {"notes": ["The plasma frequency is 4.59 eV in the ab plane and 4.13 along c, with a root mean square of 4.44. On their own k-mesh, these sums have 0.57 states per eV and atom at the Fermi level.", "The resistivity times λ is 12.0 × 10⁻¹⁶ Ω m² in the ab plane and 13.8 along c, with a harmonic mean of 12.5."]}, "run_times": {"this_property": ["r²SCAN single point with band energies, 2 runs (8 atoms, 392 k-points): 15 s (bands at 58 k-points) and 26 s (bands at 144 k-points) on 4 vCPUs (AMD EPYC).", "r²SCAN single point with band energies, 5 runs (8 atoms, 392 k-points): from 10 s (bands at 396 k-points) to 18 s (bands at 1,030 k-points) on 16 vCPUs (AMD EPYC), summing to 67 s.", "BoltzTraP2, band interpolation and Boltzmann transport, 4 runs (8 atoms, 4 bands): from 3 s (58 irreducible k-points) to 7 s (1,030 irreducible k-points) on 4 vCPUs (AMD EPYC), summing to 19 s.", "Together these used 22 vCPU-minutes."]}}